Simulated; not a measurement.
{"material": "ZrO2 with Y on 12.5% of the cation sites and compensating vacancies on 3.12% of the O sites, with the dopants in quasi-random arrangement 2, stress-free", "wanted": "its permittivity, stiffness and piezoelectric constants", "series": ["ZrO2 with 4 Y on cation sites and 2 anion vacancies, in a cell of 32 formula units, stress-free: the dopants' arrangement changes", "ZrO2 with 4 X on cation sites and 2 anion vacancies, in a cell of 32 formula units, with the dopants in quasi-random arrangement 2, stress-free: the element X changes", "ZrO2 with 2n Y on cation sites and n anion vacancies, in a cell of 32 formula units, with the dopants in quasi-random arrangement 2, stress-free: the number n changes"], "method": "Plane-wave PAW DFT in our DFT code, at 0 K, in a neutral periodic cell of 32 formula units, Zr28Y4O62, with a smooth cutoff centred at 570 eV (510 in HSE06). Structures were searched with the learned potential PET-MAD, and relaxed on the forces of r²SCAN+rVV10. The cations are in one fixed quasi-random arrangement. Vacancies and guest anions are on the lowest sites that a search of each stress-free phase found. The search for the tetragonal phase leans against forms in which Hf and Zr lose their eighth bond, so such a form can lie lower. The cell's edges are relaxed and its angles held, but for the monoclinic one. Values in r²SCAN, PBEsol, LDA and HSE06 are each relaxed again in that functional, on its own lattice. Gaps are between the last filled and the first empty level on four k-points that include Γ, after a search for lower electronic states. Optical permittivities and Born charges are by perturbation theory, on k-points that our DFT code refines. The ions' harmonic response, the stiffness and the Berry phases are by finite differences on the k-point (¼, ¼, ¼), and in HSE06 on those four points.", "definitions": "Permittivities are relative and at fixed strain, stiffnesses are at fixed field, and piezoelectric constants are the proper ones. All are those of one domain, with no part from moving walls, hopping defects or a change of phase. Axes 1, 2 and 3 are x, y and z, which lie along or near each cell's a, b and c. In the polar phase a is the long axis, and c points along the polarisation as counted from the fluorite structure. The tetragonal phase has a cell like the fluorite's, and its fourfold axis is that of its largest shift, which is usually a. d33f is along c, with the plane across it clamped. A mean is a third of the trace. The effective polar frequency is that at which one vibration with all the Born charges' strength would give the ions' part of the permittivity. The shifts are means along axis 3, for a field or a strain along it, and linearity is tested only there. Coordinations are Hoppe's effective ones.", "known_errors": ["Mean errors of r²SCAN+rVV10 against measurements at room temperature, with marks that were set beforehand: monoclinic and polar fluorites' static permittivity, 17% on 4 values (mark 25%); bulk yttria-stabilised zirconia's static permittivity, 21% on 4 values (mark 20%) and 44% on 1 change with doping, which misses; doped tetragonal and cubic films' static permittivity, 41% on 6 values (mark 25%), which misses; yttria-stabilised zirconia's optical permittivity, 9% on 1 value (mark 10%).", "For HfO2 and its alloys alone, the sizes were off by these amounts: static permittivity −31 to +145% (8 values).", "For ZrO2 and its alloys alone, the sizes were off by these amounts: static permittivity −11 to +27% (6 values); optical permittivity +9% (1 value).", "Laboratories differ by up to about half on these permittivities. Stiffnesses, piezoelectric constants, strained films and uncompensated vacancies weren't checked against measurements.", "Against denser k-meshes, in one or two doped cells, the semilocal permittivities, stiffnesses and e33 moved by 0.2% at most, and the shears' e by under 2%, but the one k-point splits tetragonal HfO2's two equal principal values by up to 6%.", "In 16 polar cells VASP, along our DFT code's patterns of shifts, differed on average by 2.9% in the ions' part of ε33, 3.7% in e33 and 0.6% in C33.", "In 3 doped hafnias, the standard deviation between two or three quasi-random arrangements was 0 to 2% in the monoclinic phase's mean static permittivity, 1 to 5% in the polar one's, 18 to 39% in the tetragonal one's and 7 to 43% in e33.", "In 5 doped zirconias, the standard deviation between two or three quasi-random arrangements was 0 to 1% in the monoclinic phase's mean static permittivity, 1 to 10% in the polar one's, 2 to 7% in the tetragonal one's and 3 to 32% in e33."], "doubts": ["Some of these results are doubtful; see the notes after them."], "phases": {"polar orthorhombic (Pca2₁)": {"mean_static_permittivity": {"r²SCAN+rVV10": 27.8, "r²SCAN": 28.6, "PBEsol": 29.4, "LDA": 29.4, "HSE06": 27.5}, "static_permittivity_11_22_33": {"r²SCAN+rVV10": [22.3, 26.9, 34.2], "r²SCAN": [22.8, 28.2, 34.9], "PBEsol": [23.8, 28.7, 35.6], "LDA": [22.6, 26.9, 38.6], "HSE06": [22.2, 27.1, 33.3]}, "mean_optical_permittivity": {"r²SCAN+rVV10": 4.87, "r²SCAN": 4.84, "PBEsol": 5.3, "LDA": 5.29, "HSE06": 4.52}, "e33_C_per_m2": {"r²SCAN+rVV10": -1.19, "r²SCAN": -0.98, "PBEsol": -1.1, "LDA": -1.36, "HSE06": -0.85}, "e31_C_per_m2": {"r²SCAN+rVV10": -0.45, "r²SCAN": -0.68, "PBEsol": -0.26, "LDA": 0.61, "HSE06": -0.7}, "e32_C_per_m2": {"r²SCAN+rVV10": -1.59, "r²SCAN": -1.55, "PBEsol": -1.48, "LDA": -1.5, "HSE06": -1.41}, "e15_C_per_m2": {"r²SCAN+rVV10": 0.11, "r²SCAN": 0.05, "PBEsol": 0.12, "LDA": 0.31, "HSE06": 0.03}, "e24_C_per_m2": {"r²SCAN+rVV10": 0.84, "r²SCAN": 0.84, "PBEsol": 0.88, "LDA": 0.97, "HSE06": 0.76}, "d33_pm_per_V": {"r²SCAN+rVV10": -2.3, "r²SCAN": -1.4, "PBEsol": -2.3, "LDA": -3.9, "HSE06": -1.1}, "d31_pm_per_V": {"r²SCAN+rVV10": 1.2, "r²SCAN": 0.0, "PBEsol": 1.9, "LDA": 5.9, "HSE06": -0.4}, "d32_pm_per_V": {"r²SCAN+rVV10": -3.9, "r²SCAN": -3.7, "PBEsol": -4.0, "LDA": -4.9, "HSE06": -3.1}, "d15_pm_per_V": {"r²SCAN+rVV10": 1.8, "r²SCAN": 0.8, "PBEsol": 2.1, "LDA": 5.4, "HSE06": 0.4}, "d24_pm_per_V": {"r²SCAN+rVV10": 11.9, "r²SCAN": 12.2, "PBEsol": 13.4, "LDA": 14.2, "HSE06": 10.7}, "d33f_pm_per_V": {"r²SCAN+rVV10": -3.25, "r²SCAN": -2.65, "PBEsol": -3.1, "LDA": -3.69, "HSE06": -2.19}, "C11_C22_C33_GPa": {"r²SCAN+rVV10": [350, 380, 367], "r²SCAN": [334, 376, 367], "PBEsol": [340, 369, 356], "LDA": [365, 394, 374], "HSE06": [334, 389, 380]}, "C23_C13_C12_GPa": {"r²SCAN+rVV10": [129, 107, 136], "r²SCAN": [127, 100, 126], "PBEsol": [127, 108, 134], "LDA": [137, 124, 152], "HSE06": [129, 98, 124]}, "C44_C55_C66_GPa": {"r²SCAN+rVV10": [71, 62, 93], "r²SCAN": [69, 58, 89], "PBEsol": [66, 58, 88], "LDA": [68, 60, 94], "HSE06": [72, 57, 89]}, "Hill_bulk_and_shear_moduli_GPa": {"r²SCAN+rVV10": [204, 90], "r²SCAN": [197, 87], "PBEsol": [200, 85], "LDA": [217, 89], "HSE06": [199, 89]}, "gap_eV": {"r²SCAN+rVV10": 3.78, "r²SCAN": 3.82, "PBEsol": 3.34, "LDA": 3.3, "HSE06": 4.9}, "lattice_constants_A": {"r²SCAN+rVV10": [5.275, 5.107, 5.128], "r²SCAN": [5.291, 5.118, 5.142], "PBEsol": [5.259, 5.095, 5.115], "LDA": [5.211, 5.061, 5.076], "HSE06": [5.273, 5.103, 5.126]}, "what_explains_them_in_r²SCAN+rVV10": {"volume_per_cation_site_A3": 34.54, "density_g_per_cm3": 5.863, "by_element": {"Y": {"coordination": 6.9, "bond_A": 2.305, "bader_charge_e": 2.26, "mean_born_charge_e": 4.01, "shift_against_O_pm_per_MV_per_cm": 1.85, "shift_against_O_pm_per_percent_of_strain": -1.66}, "Zr": {"coordination": 6.5, "bond_A": 2.138, "bader_charge_e": 2.68, "mean_born_charge_e": 5.29, "shift_against_O_pm_per_MV_per_cm": 1.3, "shift_against_O_pm_per_percent_of_strain": -0.83}, "O": {"coordination": 3.3, "bond_A": 2.152, "bader_charge_e": -1.36, "mean_born_charge_e": -2.65}}, "largest_shear_stress_that_the_held_shape_leaves_GPa": 0.7, "anions'_mean_polar_shift_A": 0.212, "vacancies'_and_guest_anions'_sites": [{"what": "anion vacancy", "bonded_sites": ["Zr", "Zr", "Zr"], "nearest_dopant_A": 3.5, "nearest_vacancy_A": 2.7}, {"what": "anion vacancy", "bonded_sites": ["Zr", "Zr", "Zr"], "nearest_dopant_A": 4.2, "nearest_vacancy_A": 2.7}], "effective_polar_frequency_per_cm": 274, "ions'_part_of_the_permittivity_33": {"linear": 29.4, "between fields of ±1 MV/cm": 29.7}, "with_the_ions_clamped": {"e33_C_per_m2": 0.49, "C33_GPa": 412}, "ions'_part_of_e33_C_per_m2": {"linear": -1.68, "between strains of ±0.5%": -1.69}}}, "tetragonal (P4₂/nmc)": {"mean_static_permittivity": {"r²SCAN+rVV10": 37.0, "r²SCAN": 38.8, "PBEsol": 40.1, "LDA": 34.5, "HSE06": 36.9}, "static_permittivity's_principal_values": {"r²SCAN+rVV10": [22.1, 42.4, 46.7], "r²SCAN": [22.3, 43.2, 51.0], "PBEsol": [23.8, 45.6, 51.0], "LDA": [23.8, 39.2, 40.4], "HSE06": [22.2, 40.6, 47.8]}, "mean_optical_permittivity": {"r²SCAN+rVV10": 4.94, "r²SCAN": 4.91, "PBEsol": 5.39, "LDA": 5.4, "HSE06": 4.58}, "Hill_bulk_and_shear_moduli_GPa": {"r²SCAN+rVV10": [183, 71]}, "gap_eV": {"r²SCAN+rVV10": 4.53, "r²SCAN": 4.54, "PBEsol": 3.97, "LDA": 3.91, "HSE06": 5.7}, "lattice_constants_A": {"r²SCAN+rVV10": [5.124, 5.116, 5.173], "r²SCAN": [5.134, 5.129, 5.194], "PBEsol": [5.11, 5.102, 5.153], "LDA": [5.071, 5.06, 5.094], "HSE06": [5.118, 5.112, 5.172]}, "share_of_Hf_and_Zr_with_eight_bonds_of_those_that_vacancies_allow": {"r²SCAN+rVV10": 0.95, "r²SCAN": 0.81, "PBEsol": 0.95, "LDA": 1.0, "HSE06": 0.81}, "what_explains_them_in_r²SCAN+rVV10": {"volume_per_cation_site_A3": 33.9, "density_g_per_cm3": 5.973, "by_element": {"Y": {"coordination": 7.5, "bond_A": 2.324, "bader_charge_e": 2.26, "mean_born_charge_e": 3.98, "shift_against_O_pm_per_MV_per_cm": 0.65}, "Zr": {"coordination": 6.8, "bond_A": 2.155, "bader_charge_e": 2.69, "mean_born_charge_e": 5.39, "shift_against_O_pm_per_MV_per_cm": 0.68}, "O": {"coordination": 3.5, "bond_A": 2.171, "bader_charge_e": -1.36, "mean_born_charge_e": -2.69}}, "largest_shear_stress_that_the_held_shape_leaves_GPa": 0.2, "anions'_mean_tetragonal_shift_along_a_b_c_A": [0.05, 0.01, 0.19], "vacancies'_and_guest_anions'_sites": [{"what": "anion vacancy", "bonded_sites": ["Y", "Zr", "Zr", "Zr"], "nearest_dopant_A": 2.1, "nearest_vacancy_A": 5.3}, {"what": "anion vacancy", "bonded_sites": ["Zr", "Zr", "Zr", "Zr"], "nearest_dopant_A": 4.0, "nearest_vacancy_A": 5.3}], "effective_polar_frequency_per_cm": 235, "ions'_part_of_the_permittivity_33": {"linear": 17.4, "between fields of ±1 MV/cm": 17.4}}}, "monoclinic (P2₁/c)": {"mean_static_permittivity": {"r²SCAN+rVV10": 19.0, "r²SCAN": 19.3, "PBEsol": 19.7, "LDA": 18.6, "HSE06": 18.7}, "static_permittivity's_principal_values": {"r²SCAN+rVV10": [16.3, 19.3, 21.4], "r²SCAN": [16.6, 19.7, 21.8], "PBEsol": [16.9, 20.1, 22.1], "LDA": [16.0, 18.9, 20.8], "HSE06": [16.2, 18.9, 20.9]}, "mean_optical_permittivity": {"r²SCAN+rVV10": 4.67, "r²SCAN": 4.65, "PBEsol": 5.07, "LDA": 5.06, "HSE06": 4.34}, "Hill_bulk_and_shear_moduli_GPa": {"r²SCAN+rVV10": [197, 80]}, "gap_eV": {"r²SCAN+rVV10": 4.07, "r²SCAN": 4.12, "PBEsol": 3.64, "LDA": 3.58, "HSE06": 5.26}, "lattice_constants_A": {"r²SCAN+rVV10": [5.37, 5.2, 5.208], "r²SCAN": [5.386, 5.214, 5.217], "PBEsol": [5.354, 5.191, 5.202], "LDA": [5.309, 5.152, 5.166], "HSE06": [5.37, 5.205, 5.199]}, "what_explains_them_in_r²SCAN+rVV10": {"angles_deg": [90.0, 90.0, 99.0], "volume_per_cation_site_A3": 35.91, "density_g_per_cm3": 5.639, "by_element": {"Y": {"coordination": 6.4, "bond_A": 2.263, "bader_charge_e": 2.24, "mean_born_charge_e": 3.94, "shift_against_O_pm_per_MV_per_cm": 0.57}, "Zr": {"coordination": 6.5, "bond_A": 2.135, "bader_charge_e": 2.67, "mean_born_charge_e": 5.21, "shift_against_O_pm_per_MV_per_cm": 0.59}, "O": {"coordination": 3.4, "bond_A": 2.147, "bader_charge_e": -1.35, "mean_born_charge_e": -2.61}}, "largest_shear_stress_that_the_held_shape_leaves_GPa": 0.3, "vacancies'_and_guest_anions'_sites": [{"what": "anion vacancy", "bonded_sites": ["Zr", "Zr", "Zr"], "nearest_dopant_A": 3.6, "nearest_vacancy_A": 5.7}, {"what": "anion vacancy", "bonded_sites": ["Y", "Zr", "Zr"], "nearest_dopant_A": 2.1, "nearest_vacancy_A": 5.7}], "effective_polar_frequency_per_cm": 339, "ions'_part_of_the_permittivity_33": {"linear": 14.6, "between fields of ±1 MV/cm": 14.7}}}}, "changes": {"from": "ZrO2 with Y on 12.5% of the cation sites and compensating vacancies on 3.12% of the O sites, stress-free", "the polar phase's mean static permittivity": {"r²SCAN+rVV10": 2.0, "r²SCAN": 2.5, "PBEsol": 2.6, "LDA": 1.2, "HSE06": 2.5, "methods_agree_on_the_sign": "yes"}, "the polar phase's e33, in C/m²": {"r²SCAN+rVV10": -0.17, "r²SCAN": -0.14, "PBEsol": -0.13, "LDA": -0.4, "HSE06": -0.12, "methods_agree_on_the_sign": "yes"}, "the polar phase's d33 with its plane clamped, in pm/V": {"r²SCAN+rVV10": -0.55, "r²SCAN": -0.43, "PBEsol": -0.44, "LDA": -1.23, "HSE06": -0.3, "methods_agree_on_the_sign": "yes"}, "the tetragonal phase's mean static permittivity": {"r²SCAN+rVV10": 2.2, "r²SCAN": 3.4, "PBEsol": 1.3, "LDA": 2.3, "HSE06": 3.1, "methods_agree_on_the_sign": "yes"}, "the monoclinic phase's mean static permittivity": {"r²SCAN+rVV10": -0.3, "r²SCAN": -0.5, "PBEsol": -0.5, "LDA": -0.4, "HSE06": -0.3, "methods_agree_on_the_sign": "yes"}}, "r²SCAN+rVV10_structure_of_the_polar_phase": {"cell_A": [[10.55, 0.0, 0.0], [0.0, 10.215, 0.0], [0.0, 0.0, 10.256]], "fractional_positions": {"Y": "0.9940 0.0008 0.9915; 0.0050 0.7523 0.7486; 0.7606 0.9948 0.2428; 0.7514 0.4964 0.7548", "Zr": "0.9854 0.9937 0.4967; 0.0155 0.7602 0.2546; 0.0083 0.4915 0.9892; 0.9871 0.4903 0.4994; 0.0122 0.2556 0.7429; 0.0174 0.2613 0.2486; 0.7598 0.0019 0.7366; 0.7504 0.7735 0.9824; 0.7435 0.7610 0.4987; 0.7620 0.4844 0.2649; 0.7387 0.2636 0.9969; 0.7329 0.2587 0.5009; 0.4862 0.9882 0.0047; 0.4828 0.9884 0.5068; 0.5108 0.7564 0.7570; 0.5055 0.7643 0.2626; 0.4830 0.4877 0.9839; 0.4845 0.4893 0.5111; 0.5109 0.2481 0.7493; 0.5145 0.2564 0.2527; 0.2619 0.9841 0.7563; 0.2641 0.9927 0.2542; 0.2311 0.7564 0.0078; 0.2333 0.7557 0.5036; 0.2584 0.4885 0.7475; 0.2729 0.4952 0.2528; 0.2394 0.2544 0.0029; 0.2365 0.2542 0.4984", "O": "0.8566 0.8752 0.8618; 0.8790 0.8656 0.6149; 0.8699 0.8546 0.3735; 0.8838 0.8374 0.1176; 0.8831 0.6220 0.8968; 0.8362 0.6090 0.5875; 0.9253 0.5948 0.3282; 0.8730 0.3568 0.8780; 0.8842 0.3615 0.6239; 0.8657 0.3558 0.3782; 0.8917 0.3961 0.1275; 0.9296 0.0936 0.7987; 0.8176 0.0949 0.5619; 0.9399 0.0976 0.3218; 0.8243 0.1096 0.0696; 0.6185 0.8913 0.8691; 0.6326 0.8826 0.6234; 0.6084 0.8874 0.3797; 0.6235 0.8615 0.1159; 0.6268 0.6345 0.9139; 0.5870 0.6396 0.6045; 0.6804 0.6592 0.3069; 0.6053 0.3767 0.8730; 0.6264 0.3805 0.6226; 0.6149 0.4009 0.3764; 0.6407 0.4117 0.1184; 0.6813 0.1568 0.8286; 0.5744 0.1429 0.5855; 0.6771 0.1713 0.3286; 0.5736 0.1501 0.0837; 0.3692 0.8488 0.8827; 0.3853 0.8517 0.6311; 0.3634 0.8594 0.3805; 0.3842 0.8629 0.1333; 0.4149 0.5912 0.8188; 0.3243 0.5928 0.5791; 0.4352 0.5980 0.3403; 0.3560 0.6107 0.0890; 0.3623 0.3589 0.8738; 0.3819 0.3513 0.6252; 0.3677 0.3601 0.3754; 0.3926 0.3580 0.1217; 0.4299 0.0862 0.8306; 0.3194 0.0904 0.5791; 0.4319 0.0945 0.3316; 0.3210 0.0909 0.0778; 0.1289 0.8785 0.8757; 0.1357 0.8924 0.6232; 0.1177 0.8938 0.3765; 0.1388 0.8893 0.1308; 0.1586 0.6237 0.8560; 0.0824 0.6452 0.5762; 0.1848 0.6578 0.3274; 0.0749 0.6506 0.0915; 0.1167 0.3790 0.8684; 0.1355 0.3893 0.6193; 0.1171 0.3960 0.3704; 0.1527 0.4034 0.1183; 0.1779 0.1454 0.8313; 0.0707 0.1589 0.5672; 0.1860 0.1625 0.3208; 0.0729 0.1773 0.0777"}}, "notes_on_the_results": {"doubts": ["In every method the polar cell lies 27 to 31% of the way from the pure phase to the tetragonal phase, so its piezoelectric constants can be far from an undistorted one's.", "Of two searches for the stress-free polar phase, before any neutral vacancy was added, the less distorted cell was kept, which lay 27% of the way to another phase or variant. The other, at 28%, was 9 meV per formula unit lower in r²SCAN+rVV10.", "The methods disagree widely on the polar phase's e33, in C/m²: from -1.36 to -0.85."]}, "run_times": ["one phase's search with PET-MAD, and its r²SCAN+rVV10 relaxations in our DFT code, 3 runs (94 atoms): 1,063 to 1,955 s each on 4 vCPUs (AMD EPYC).", "one phase's search with PET-MAD, and its r²SCAN+rVV10 relaxations in our DFT code, 3 runs (94 atoms): 2,824 to 6,815 s each on 8 vCPUs (AMD EPYC).", "r²SCAN+rVV10 relaxations and responses to fields and strains, for 3 phases, in our DFT code (94 atoms): 2,406 s on 16 vCPUs (AMD EPYC).", "the phases relaxed again in r²SCAN, in our DFT code, with steps from PET-MAD (94 atoms): 198 s on 8 vCPUs (AMD EPYC).", "r²SCAN relaxations and responses to fields and strains, for 3 phases, in our DFT code (94 atoms): 956 s on 16 vCPUs (AMD EPYC).", "the phases relaxed again in PBEsol, in our DFT code, with steps from PET-MAD (94 atoms): 77 s on 8 vCPUs (AMD EPYC).", "PBEsol relaxations and responses to fields and strains, for 3 phases, in our DFT code (94 atoms): 924 s on 16 vCPUs (AMD EPYC).", "the phases relaxed again in LDA, in our DFT code, with steps from PET-MAD (94 atoms): 124 s on 8 vCPUs (AMD EPYC).", "LDA relaxations and responses to fields and strains, for 3 phases, in our DFT code (94 atoms): 894 s on 16 vCPUs (AMD EPYC).", "HSE06 relaxations and responses to fields and strains, for 3 phases, in our DFT code (94 atoms): 319 s on one H200."]}